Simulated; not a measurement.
{"material": "amorphous SiO₂/largely crystalline HfO₂ with an oxide layer of 50% Mg and 50% Sm", "family": "dipole layers between amorphous silica and largely crystalline hafnia", "design": {"dopant": "Mg", "codopant": "Sm", "share": 50}, "added_cations_1e14_per_cm2": {"Mg": 3.63, "Sm": 3.63}, "method": "Learned potentials made this structure. NEP89 quenched the two films, and PET-MAD relaxed them, and then, with every mass set to 25 u, melted the middle of the stack at 5000 K, held it at 3200 K for 4.5 ps, cooled it to 1400 K in 9 ps and then to 100 K, and relaxed it. r²SCAN in our DFT code at 500 eV (PAW, Γ point, dipole correction) then relaxed it for up to 12 steps, towards 0.12 eV/Å. Atoms tagged 0 stayed where the potentials put them, and those tagged 2 moved as one body. The undoped stacks' and crystalline oxides' values were calculated beforehand in our DFT code, with the same PAW files. A threshold shift is the vacuum step of a blank, which is the same stack with a layer of HfO₂, less this stack's. The learned potential is poor for open 4f shells, so it melted Y in place of Sm, and only the DFT relaxation tells the two apart. There Sm is trivalent, with its 4f electrons held in the core, so their levels are left out of the gap.", "check_against_measurements": "This method missed its check: for six elements, differences between mean shifts were 0.32 V off, where 0.25 was allowed and predicting no change gives 0.44. That supports a large change's direction, and not its size. The other quantities are unchecked. No measured shift was compared for Sm.", "limits": "There is no silicon channel, gate metal or fixed charge, and the layer was put at the interface by hand. The potentials have no explicit long-range electrostatics. PET-MAD's energies favour large dipoles more than r²SCAN's do, so it probably exaggerates differences between layers. The slab's free faces can set its gap. The melt's height is fixed by an assumed volume for each oxide, which the added thickness mostly repeats.", "note": "This is one small glass. Its step scatters from glass to glass by 0.6 to 1.2 V, depending on the layer, so only the mean of many is a prediction. A state's shares are as our DFT code divides it among the atoms, and another division would give other shares.", "caution": "Some of these results are doubtful; see the notes after them.", "zero_of_the_shifts": "The blank only adds HfO₂ to HfO₂, which should shift nothing, yet its vacuum step lies 0.26 ± 0.05 V from that of the stack with no layer, for an unknown cause. So the zero of these shifts is unsure by about that much, and those from the blank were mostly more negative than the measured ones.", "threshold_shift_of_all_cells_V": {"mean": -0.436, "standard_error": 0.072, "cells": 128, "mean_from_the_stack_with_no_layer": -0.172}, "r2SCAN": {"vacuum_step_hafnia_less_silica_eV": -1.037, "slab_gap_eV": 4.42, "highest_filled_state_shares": {"O": 0.94, "Si": 0.02, "Hf": 0.02, "Sm": 0.01, "Mg": 0.01}, "lowest_empty_state_shares": {"O": 0.42, "Si": 0.0, "Hf": 0.56, "Sm": 0.01, "Mg": 0.0}, "threshold_shift_V": -0.585, "largest_force_left_eV_per_angstrom": 0.094, "dopants": {"Mg": {"effective_coordination_number": 4.32, "oxygen_bond_angstrom": 1.999, "share_of_its_oxygens_on_Si": 0.38, "share_of_its_oxygens_on_Hf": 0.62}, "Sm": {"effective_coordination_number": 5.31, "oxygen_bond_angstrom": 2.309, "share_of_its_oxygens_on_Si": 0.33, "share_of_its_oxygens_on_Hf": 0.78}}, "Si_O_Si_bridges": 43, "oxygens_on_one_Si": 10, "O_O_bonds": 0}, "structure_from_the_learned_potentials": {"cell_angstrom": [10.5, 10.5, 29.0], "elements": "O Si O Si O O O Si Si Si Si O O O O O O O Si O O O O O O O O Si Si O O O Si Si Si Si O O O O O Si O Si Si O O Si O O O Si Si Si O O Si O O O O O O O O O O Si Si O O Si O O O O Hf O Hf O Hf O O O O O O O Hf O O O O Hf O Hf Hf Hf Hf Hf O O O O O O O O Hf Hf O O O O O O O O Hf Hf O O Hf O Hf O O Hf O Hf O Hf O O Hf O Hf O Hf Hf O Hf O O Sm O Mg O Mg Sm O O O O Sm O Sm O O Mg Mg O", "tags": "111000110111011110001100110111010010110011110001111000000001000001000001122112111111121221121221221122221211112111222112122222222112112122121122111111111111111111", "positions_angstrom": [[10.131, 3.136, 10.929], [4.549, 0.919, 16.365], [6.553, 2.442, 10.138], [8.991, 2.382, 6.569], [5.299, 9.043, 7.469], [9.316, 6.219, 5.484], [8.045, 1.041, 17.653], [9.331, 1.793, 11.306], [4.609, 7.704, 8.052], [2.045, 5.832, 12.759], [6.535, 2.53, 11.767], [3.166, 1.697, 10.923], [9.418, 9.768, 7.831], [2.974, 1.714, 13.635], [7.219, 5.422, 10.134], [2.925, 6.845, 11.65], [4.158, 5.208, 9.904], [3.86, 3.095, 8.357], [1.38, 1.75, 6.928], [6.755, 5.609, 5.476], [2.991, 4.693, 13.332], [4.506, 7.75, 9.661], [10.026, 8.776, 5.482], [5.055, 3.831, 6.217], [6.206, 4.046, 12.16], [8.766, 1.045, 9.991], [8.08, 2.36, 7.923], [4.255, 6.583, 10.753], [0.372, 4.534, 10.536], [0.901, 9.093, 12.651], [10.437, 7.407, 7.681], [8.045, 2.116, 12.262], [5.292, 5.45, 6.15], [2.692, 6.386, 6.5], [2.623, 0.824, 9.649], [8.342, 5.941, 9.109], [5.492, 6.527, 11.771], [9.799, 5.475, 9.744], [0.071, 2.704, 6.842], [8.96, 0.892, 5.865], [1.76, 4.199, 9.745], [3.8, 1.16, 12.348], [0.782, 5.28, 11.903], [0.461, 9.761, 11.252], [9.948, 10.167, 6.333], [8.339, 5.241, 7.668], [8.464, 3.611, 5.65], [7.491, 1.548, 9.162], [10.297, 0.647, 11.902], [1.724, 10.164, 10.317], [5.401, 1.602, 12.446], [4.161, 2.634, 6.835], [5.199, 0.071, 7.984], [8.218, 5.172, 6.049], [0.951, 0.298, 6.33], [2.693, 2.35, 6.163], [10.4, 7.28, 6.05], [2.547, 5.174, 7.594], [3.906, 0.121, 8.962], [10.123, 8.81, 10.188], [8.208, 7.57, 8.95], [5.4, 6.366, 7.516], [3.919, 6.022, 5.466], [6.625, 0.3, 8.691], [1.715, 1.569, 8.492], [4.788, 2.446, 15.902], [4.995, 1.237, 6.857], [9.597, 8.398, 8.681], [3.162, 4.442, 8.921], [3.12, 7.67, 7.394], [1.366, 6.71, 5.649], [6.75, 5.494, 11.688], [6.075, 6.545, 15.806], [1.9, 9.747, 23.529], [1.901, 6.249, 23.534], [3.912, 10.055, 12.486], [4.098, 0.948, 19.53], [1.898, 2.747, 23.53], [4.225, 7.416, 16.07], [0.252, 6.234, 19.868], [1.33, 9.575, 17.783], [0.199, 7.699, 17.765], [5.385, 2.77, 19.851], [5.451, 6.271, 19.887], [2.984, 6.311, 19.567], [4.305, 4.499, 21.52], [2.676, 4.379, 17.954], [9.554, 4.505, 21.519], [3.051, 7.998, 23.105], [8.256, 9.734, 19.522], [0.816, 9.526, 15.782], [9.558, 7.997, 21.521], [5.26, 0.972, 17.885], [3.047, 0.998, 23.102], [6.826, 1.0, 21.717], [1.716, 6.214, 18.041], [0.465, 9.747, 22.0], [5.716, 6.249, 22.004], [4.046, 8.116, 19.431], [7.455, 7.095, 14.367], [9.551, 1.004, 21.517], [1.58, 4.499, 21.715], [9.591, 9.751, 23.468], [9.589, 2.752, 23.47], [8.142, 6.254, 19.711], [9.593, 6.249, 23.476], [8.043, 4.836, 17.59], [1.617, 6.922, 13.825], [9.351, 7.98, 19.406], [9.309, 4.577, 19.405], [6.83, 4.5, 21.714], [2.979, 0.481, 16.596], [5.378, 4.655, 17.896], [2.88, 9.866, 19.285], [4.301, 0.999, 21.52], [7.152, 6.249, 23.533], [4.342, 9.75, 23.478], [0.19, 2.876, 19.772], [4.111, 4.445, 19.408], [8.296, 1.0, 23.102], [5.423, 9.704, 19.874], [4.342, 6.246, 23.473], [8.301, 7.998, 23.104], [1.585, 7.998, 21.714], [3.047, 4.497, 23.104], [7.149, 2.751, 23.531], [6.832, 7.998, 21.716], [5.712, 2.75, 22.004], [7.151, 9.748, 23.531], [9.299, 1.007, 19.263], [8.228, 2.83, 19.489], [5.713, 9.748, 22.005], [0.422, 0.992, 17.884], [2.837, 2.43, 19.287], [0.462, 2.749, 22.001], [4.051, 8.262, 14.387], [8.299, 4.5, 23.104], [1.576, 0.998, 21.713], [1.287, 2.899, 18.019], [0.464, 6.25, 22.004], [0.251, 9.598, 19.663], [6.668, 6.266, 18.202], [4.307, 8.004, 21.523], [4.339, 2.748, 23.472], [1.491, 0.908, 14.961], [7.814, 5.999, 12.75], [2.78, 8.463, 12.912], [0.142, 4.768, 17.738], [5.376, 9.649, 13.835], [3.251, 3.922, 15.284], [5.456, 10.257, 15.727], [7.084, 8.819, 13.779], [5.32, 7.936, 17.855], [2.784, 8.049, 17.622], [6.735, 2.848, 17.906], [2.901, 5.98, 16.164], [6.826, 9.726, 17.852], [8.041, 7.768, 17.69], [1.47, 2.816, 15.957], [0.277, 8.141, 14.415], [9.367, 6.307, 16.817], [9.27, 7.09, 15.09]]}, "structure_after_r2SCAN": {"cell_angstrom": [10.5, 10.5, 29.0], "elements": "O Si O Si O O O Si Si Si Si O O O O O O O Si O O O O O O O O Si Si O O O Si Si Si Si O O O O O Si O Si Si O O Si O O O Si Si Si O O Si O O O O O O O O O O Si Si O O Si O O O O Hf O Hf O Hf O O O O O O O Hf O O O O Hf O Hf Hf Hf Hf Hf O O O O O O O O Hf Hf O O O O O O O O Hf Hf O O Hf O Hf O O Hf O Hf O Hf O O Hf O Hf O Hf Hf O Hf O O Sm O Mg O Mg Sm O O O O Sm O Sm O O Mg Mg O", "tags": "111000110111011110001100110111010010110011110001111000000001000001000001122112111111121221121221221122221211112111222112122222222112112122121122111111111111111111", "positions_angstrom": [[10.174, 3.134, 10.929], [4.781, 0.878, 16.08], [6.622, 2.456, 10.132], [8.991, 2.382, 6.569], [5.299, 9.043, 7.469], [9.316, 6.219, 5.484], [8.481, 1.022, 17.299], [9.382, 1.786, 11.287], [4.609, 7.704, 8.052], [2.12, 5.858, 12.625], [6.608, 2.524, 11.753], [3.202, 1.728, 10.875], [9.418, 9.768, 7.831], [3.095, 1.844, 13.535], [7.171, 5.372, 10.048], [2.911, 6.901, 11.496], [4.19, 5.211, 9.862], [3.86, 3.095, 8.357], [1.38, 1.75, 6.928], [6.755, 5.609, 5.476], [3.143, 4.71, 12.992], [4.571, 7.767, 9.655], [10.026, 8.776, 5.482], [5.055, 3.831, 6.217], [6.24, 4.027, 12.168], [8.799, 1.033, 9.986], [8.08, 2.36, 7.923], [4.288, 6.58, 10.71], [0.377, 4.552, 10.534], [0.982, 9.078, 12.585], [10.437, 7.407, 7.681], [8.113, 2.119, 12.266], [5.292, 5.45, 6.15], [2.692, 6.386, 6.5], [2.634, 0.839, 9.632], [8.342, 5.941, 9.109], [5.514, 6.49, 11.739], [9.787, 5.475, 9.751], [0.071, 2.704, 6.842], [8.96, 0.892, 5.865], [1.763, 4.22, 9.747], [3.868, 1.195, 12.28], [0.772, 5.33, 11.888], [0.495, 9.754, 11.218], [9.948, 10.167, 6.333], [8.339, 5.241, 7.668], [8.464, 3.611, 5.65], [7.518, 1.531, 9.155], [10.354, 0.649, 11.898], [1.734, 10.177, 10.28], [5.491, 1.543, 12.37], [4.161, 2.634, 6.835], [5.199, 0.071, 7.984], [8.218, 5.172, 6.049], [0.951, 0.298, 6.33], [2.693, 2.35, 6.163], [10.4, 7.28, 6.05], [2.547, 5.174, 7.594], [3.906, 0.121, 8.962], [10.132, 8.808, 10.181], [8.208, 7.57, 8.95], [5.4, 6.366, 7.516], [3.919, 6.022, 5.466], [6.625, 0.3, 8.691], [1.715, 1.569, 8.492], [5.176, 2.361, 15.571], [4.995, 1.237, 6.857], [9.597, 8.398, 8.681], [3.162, 4.442, 8.921], [3.12, 7.67, 7.394], [1.366, 6.71, 5.649], [6.764, 5.458, 11.613], [6.377, 6.541, 15.563], [2.283, 9.739, 23.253], [2.284, 6.241, 23.258], [3.918, 10.095, 12.434], [4.483, 0.955, 19.26], [2.281, 2.738, 23.254], [4.532, 7.437, 15.809], [0.629, 6.231, 19.604], [1.686, 9.592, 17.544], [0.538, 7.692, 17.498], [5.751, 2.764, 19.554], [5.83, 6.228, 19.627], [3.361, 6.34, 19.304], [4.688, 4.491, 21.244], [2.998, 4.398, 17.757], [9.938, 4.497, 21.243], [3.434, 7.99, 22.829], [8.64, 9.734, 19.233], [1.106, 9.499, 15.574], [9.941, 7.989, 21.244], [5.558, 0.934, 17.564], [3.43, 0.989, 22.826], [7.209, 0.992, 21.44], [2.063, 6.228, 17.805], [0.848, 9.739, 21.724], [6.099, 6.241, 21.728], [4.399, 8.135, 19.17], [7.689, 7.124, 14.131], [9.934, 0.996, 21.241], [1.963, 4.491, 21.439], [9.974, 9.743, 23.192], [9.972, 2.743, 23.194], [8.509, 6.235, 19.449], [9.976, 6.241, 23.2], [8.378, 4.825, 17.307], [1.792, 6.913, 13.761], [9.714, 7.962, 19.135], [9.65, 4.557, 19.146], [7.213, 4.492, 21.438], [3.191, 0.575, 16.34], [5.674, 4.682, 17.583], [3.255, 9.88, 19.018], [4.684, 0.99, 21.244], [7.535, 6.24, 23.257], [4.725, 9.742, 23.202], [0.548, 2.863, 19.517], [4.478, 4.452, 19.143], [8.68, 0.991, 22.826], [5.799, 9.702, 19.594], [4.725, 6.238, 23.197], [8.684, 7.99, 22.828], [1.968, 7.99, 21.438], [3.43, 4.488, 22.828], [7.532, 2.743, 23.255], [7.215, 7.989, 21.44], [6.095, 2.742, 21.728], [7.534, 9.739, 23.254], [9.658, 1.005, 18.966], [8.588, 2.802, 19.184], [6.096, 9.74, 21.729], [0.757, 1.006, 17.567], [3.198, 2.397, 19.004], [0.845, 2.741, 21.725], [4.386, 8.07, 14.023], [8.682, 4.491, 22.827], [1.959, 0.99, 21.437], [1.638, 2.912, 17.786], [0.847, 6.242, 21.728], [0.63, 9.599, 19.393], [7.005, 6.247, 17.938], [4.69, 7.996, 21.247], [4.722, 2.74, 23.196], [1.433, 1.018, 14.764], [7.936, 5.965, 12.548], [2.882, 8.461, 12.84], [0.468, 4.773, 17.498], [5.571, 9.585, 13.544], [3.585, 3.902, 14.973], [5.553, 10.108, 15.452], [7.352, 8.87, 13.549], [5.651, 7.882, 17.606], [3.122, 8.072, 17.355], [7.074, 2.838, 17.494], [3.253, 5.987, 15.939], [7.184, 9.69, 17.506], [8.402, 7.718, 17.427], [1.703, 2.954, 15.746], [0.452, 8.148, 14.3], [9.704, 6.243, 16.561], [9.484, 7.048, 14.853]]}, "notes_on_the_results": {"known_limit": "Where our DFT code holds a lanthanide's 4f shell in the core, it uses pslibrary's PAW files with an added f projector. That projector was set by agreement with VASP, so a repeat in VASP isn't wholly independent. "}, "run_times": ["melt and quench of 2 cells with the learned potential PET-MAD, 64 runs (162 atoms): 2,073 to 5,385 s each on 4 vCPUs (AMD EPYC, Intel Xeon).", "r²SCAN relaxation in our DFT code, 128 runs (162 atoms): 126 to 837 s each on 16 vCPUs (AMD EPYC, Intel Xeon).", "HSE06 single point in our DFT code, 4 runs (162 atoms): 454 to 574 s each on 16 vCPUs (AMD EPYC)."]}